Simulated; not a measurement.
{"title": "the first reaction of F• near the Ge–Si back bond of (*Ge)(*Si)(*SiF)GeF, on Si₀.₅Ge₀.₅(100)-(2×1), with one F on each dimer atom, at site 5", "sort": "an etchant's first reaction at a bond", "process": "chemical etching, by neutral molecules or atoms in a vacuum, with no ions, light or solvent", "equation": "the surface + F(g) → F (on its neighbour Si43), with the surface's Si35–Si43 parted", "notation": "A star marks an atom that is bound to the rest of the solid, a dot a dangling bond, and (g) one molecule or atom in the gas.", "surface": "Si₀.₅Ge₀.₅(100)-(2×1), with one F on each dimer atom. It was made from the H-ended face, with F in place of each H.", "molecules": ["F, fluorine atom"], "method": {"slab": "The slab was cut from the bulk crystal, with 7 atomic layers and an H-capped back. The lowest 2 layers and their H are held. For this record DFT relaxed all but the 32 held atoms of the slab's 80 (Ge₂₈Si₂₈H₁₆F₈), in a periodic cell of 11.07 by 11.07 Å at 90° (1.22 nm²) that is 25 Å high.", "dft": "Plane-wave PAW DFT, with a cutoff of 570 eV (around which the plane waves fade out), a 2×2 mesh of k-points shifted from Γ by 0.5 and 0.5 of a step, Gaussian smearing of 0.01 eV and a dipole correction. Each gas is one molecule in a box, at the same cutoff. Structures were converged on r²SCAN+rVV10's own forces, to 0.03 eV/Å unless a doubt says otherwise, by our optimiser, in which a learned potential only chooses the next point. Each energy is then a single point with a search for lower electronic states, magnetic ones included. The values in HSE06-D3(BJ), rev-vdW-DF2 and RPBE are such single points on r²SCAN+rVV10's structures, and not those methods' own minima or saddles. RPBE has no dispersion term, so can put a state that dispersion binds, as it does a large adsorbed molecule, far too high.", "search": "Paths were searched with the potential PET-MAD (PET-MAD-S 1.6, learned from r²SCAN without spin), with D3(BJ) added. From 2 choices of reacting atoms it relaxed 96 poses with the bonds half made, tried to climb from 4 of them to saddles, and drove the bonds from 10 other starts, and found 11 paths, repeats included. The choices were of these sorts: at the reacting atom; at its neighbour. 3 of the lowest paths were then tried in DFT. The record gives one that runs downhill from the gas if there is one, and otherwise the lowest, preferring those without side reactions. Each saddle has a negative curvature in DFT, and was followed down on both sides. A lower path, or another reaction altogether, may exist. Any barrier between the gas and the path's start wasn't searched for in DFT. Beside those counts, a second search from 24 new starts, with another learned potential, offered DFT no further path. Paths that begin after some other reaction were refused. That was so for 1 of the first search's tries, so another reaction may come first.", "zero_point_terms": "They are harmonic, from the vibrations of 7 atoms at and around the reacting bonds, with all the others held.", "warnings": "The optimiser's points go through the program's interface for dynamics, which can warn of a trajectory's energy whenever the search jumps to an unrelated structure. A real change of electronic state at a given structure shows against its single point, and is then listed as a doubt."}, "known_errors": ["For five abstractions of H from silanes and germane by H or Br atoms in the gas, whose measured activation energies are 0.03 to 0.22 eV, r²SCAN+rVV10 and HSE06-D3(BJ) gave no barrier, and CCSD(T) on r²SCAN+rVV10's paths was 67% too low, so all missed our mark. The highest step of one atom's removal didn't predict the measured activation energies of eight whole etches of Si and SiO₂, and missed our mark. Three of those, all by halogens or their atoms, had a stage for which no path to a stable product was found, and the other five were off by 0.8 eV on average (about 80%).", "In a random 44 steps with a whole barrier, a harder search from another seed moved that by a mean 0.04 eV (3%), and lowered no highest saddle by over 0.05 eV, but in two it found only a barrier 0.3 or 0.5 eV (5 or 48%) higher. Of eight with a partial or stray path, it lowered one by 1.05 eV (75% of those barriers' mean). Of 11 with no barrier, it gave a saddle in one. ", "Energies are electronic ones, extrapolated to no smearing, with no zero-point, thermal or entropy terms and no spin–orbit coupling. They hold for this slab and coverage, and the slab's size wasn't varied for this case.", "Only this bond was searched, so the etchant may react more easily at another. "], "doubts": ["Semilocal DFT spreads an unpaired electron too widely, which usually lowers a radical's barriers, and can remove them.", "The alloy is one random arrangement, with each layer half Ge and every dimer Si–Ge, whereas Ge gathers at a real face.", "Some of these results are doubtful; see the notes after them."], "reacting_bonds": {"mechanism_searched": "A search for the cleavage of just this bond found no path from the whole etchant and surface. So this one asked only for the radical's binding to either of its atoms, and the equation tells what followed.", "how_the_search_began": "at its neighbour", "bonds_to_form": ["Si43–F81"]}, "outcome": "One saddle was found on the path. The etchant first binds elsewhere (Si42–F81), so the path starts from there.", "values": [{"quantity": "barrier, from where the etchant first binds", "definition": "The energy of the saddle less that of the path's start.", "eV": {"r²SCAN+rVV10": 0.6, "HSE06-D3(BJ)": 0.73, "rev-vdW-DF2": 0.45, "RPBE": 0.44}, "agreement": "The slab's 3 methods with dispersion span 0.28 eV, or 47% of r²SCAN+rVV10's value.", "zero_point_term_to_add_eV": {"r²SCAN+rVV10": -0.04}}, {"quantity": "saddle's energy from the gas", "definition": "The energy of the saddle less that of the reactants apart. It's negative where the saddle lies below the gas's level.", "eV": {"r²SCAN+rVV10": -2.69, "HSE06-D3(BJ)": -2.2, "rev-vdW-DF2": -3.17, "RPBE": -2.64}, "agreement": "The slab's 3 methods with dispersion agree on the sign, and span 0.97 eV, or 36% of r²SCAN+rVV10's value. RPBE, without dispersion, has the same sign as r²SCAN+rVV10.", "zero_point_term_to_add_eV": {"r²SCAN+rVV10": 0.01}}, {"quantity": "reverse barrier, for a part of the step", "definition": "The energy of the saddle less that of the path's end.", "eV": {"r²SCAN+rVV10": 0.71, "HSE06-D3(BJ)": 0.94, "rev-vdW-DF2": 0.4, "RPBE": 0.39}, "agreement": "The slab's 3 methods with dispersion span 0.54 eV, or 76% of r²SCAN+rVV10's value.", "zero_point_term_to_add_eV": {"r²SCAN+rVV10": -0.04}}, {"quantity": "reaction energy", "definition": "The energy of the path's end less that of the reactants apart. It's negative where the step releases energy. The product is the minimum in which this path ends, and may not be the lowest.", "eV": {"r²SCAN+rVV10": -3.4, "HSE06-D3(BJ)": -3.15, "rev-vdW-DF2": -3.57, "RPBE": -3.04}, "agreement": "The slab's 3 methods with dispersion agree on the sign, and span 0.42 eV, or 12% of r²SCAN+rVV10's value. RPBE, without dispersion, has the same sign as r²SCAN+rVV10.", "zero_point_term_to_add_eV": {"r²SCAN+rVV10": 0.05}}], "notes": ["HSE06-D3(BJ)'s values are less sure, since the program warned of the path's start and the saddle (dispersion reference change, gap may close)."], "states": {"about": "All of these are r²SCAN+rVV10's, unless a key names another method. An atom's number is its place in the cell, and a bonded neighbour is any atom within about 1.3 times the sum of the covalent radii, which at a saddle can be a mere contact. Energies count from the surface before the step, with any arriving gas far away. An imaginary wavenumber is from DFT's curvature along a direction that the optimiser's model gave, so its size is a lower limit. Bader's charges are left out where their basins were doubtful, and on a slab with covalent bonds between like atoms, where their signs can mislead. Löwdin's are on another scale, and are too positive by the electrons that their orbitals miss, as their mean shows. Atoms' moments are Hirshfeld's. A slab's gap and edges are those of the whole thin slab at its k-points, surface states and underside included, so they aren't the material's own. Those points omit Γ, so they can overstate even the slab's gap, and serve only to compare states. The dipole is the whole cell's, and is positive where its positive end is on top.", "in_order": [{"state": "the surface before the step", "is": "a minimum", "bonded_neighbours_Å": {"Si43": "Si51 2.34, Si35 2.37, Si34 2.37, Ge54 2.40"}, "loewdin_charges_e": {"Si43": -0.03, "mean of all atoms": 0.04}, "gap_eV": {"r²SCAN+rVV10": 1.4, "HSE06-D3(BJ)": 1.82}, "band_edges_from_the_vacuum_eV": {"r²SCAN+rVV10": {"highest_filled": -7.02, "lowest_empty": -5.61}, "HSE06-D3(BJ)": {"highest_filled": -7.36, "lowest_empty": -5.54}}, "dipole_e_Å": -1.38}, {"state": "the arriving gas", "is": "an atom of F", "bonded_neighbours_Å": {"F81": "none"}, "loewdin_charges_e": {"F81": 0.0, "mean of all atoms": 0.0}, "moments_muB": {"molecule": 1.0, "F81": 1.0}}, {"state": "the path's start", "is": "a minimum", "energy_eV": -3.29, "lengths_Å": {"Si43–F81": 3.03}, "bonded_neighbours_Å": {"Si43": "Si51 2.35, Si35 2.36, Si34 2.38, Ge54 2.41", "F81": "Si42 1.65"}, "loewdin_charges_e": {"Si43": 0.01, "F81": -0.48, "mean of all atoms": 0.04}, "moments_muB": {"cell": 1.0, "Si37": 0.16}, "gap_eV": {"r²SCAN+rVV10": 0.07, "HSE06-D3(BJ)": 0.26}, "dipole_e_Å": -1.54, "other_bonds_since_the_reactants": "Si42–F81 formed"}, {"state": "the saddle", "is": "a saddle", "energy_eV": -2.69, "lengths_Å": {"Si43–F81": 2.06}, "imaginary_wavenumber_per_cm": 314, "bonded_neighbours_Å": {"Si43": "F81 2.06, Si51 2.35, Si34 2.36, Si35 2.57, Ge54 2.41", "F81": "Si42 2.05, Si43 2.06"}, "loewdin_charges_e": {"Si43": 0.25, "F81": -0.5, "mean of all atoms": 0.04}, "moments_muB": {"cell": 1.0}, "gap_eV": {"r²SCAN+rVV10": 0.06, "HSE06-D3(BJ)": 0.14}, "dipole_e_Å": -1.54, "other_bonds_since_the_reactants": "Si42–F81 formed"}, {"state": "the path's end", "is": "a minimum", "energy_eV": -3.4, "lengths_Å": {"Si43–F81": 1.63}, "bonded_neighbours_Å": {"Si43": "F81 1.63, Si51 2.37, Si34 2.40, Ge54 2.41", "F81": "Si43 1.63"}, "loewdin_charges_e": {"Si43": 0.59, "F81": -0.46, "mean of all atoms": 0.04}, "moments_muB": {"cell": 1.0, "Si35": 0.42}, "gap_eV": {"r²SCAN+rVV10": 0.52, "HSE06-D3(BJ)": 0.86}, "dipole_e_Å": -1.51, "other_bonds_since_the_reactants": "Si35–Si43 parted"}]}, "structures": {"about": "Positions in Å of the reacting groups and the atoms that hold them, with the vacuum along +z. The minima and saddles are r²SCAN+rVV10's. The slab is periodic in its plane, so two bonded atoms may be printed a cell apart.", "the path's start": "Si34 5.55 8.29 12.62; Si35 2.75 11.07 12.36; Si42 6.66 7.16 14.43; Si43 4.10 9.76 13.79; Si51 5.00 11.47 15.12; Ge54 2.26 8.90 15.07; F81 5.85 8.04 15.57", "the saddle": "Si34 5.54 8.31 12.46; Si35 2.86 10.96 12.50; Si42 6.74 7.06 14.08; Si43 4.32 9.54 14.06; Si51 5.04 11.48 15.18; Ge54 2.26 8.86 15.12; F81 5.51 8.28 15.18", "the path's end": "Si34 5.54 8.32 12.63; Si35 2.72 11.09 12.37; Si42 6.98 6.84 13.81; Si43 4.51 9.35 14.54; Si51 5.06 11.55 15.21; Ge54 2.21 8.89 15.11; F81 5.25 8.46 15.69"}, "notes_on_the_results": {"doubts": ["By the path's end, Si35–Si43 parted too. The search didn't ask for that, and the energies include it.", "Another proposed path, which might be lower, came to nothing in DFT. The etchant had already reacted where the path began.", "One of the potential's lowest adsorbed complexes reacted as DFT relaxed it, by this step or another, so there may be a way with no barrier."]}, "run_times": ["r²SCAN+rVV10 relaxation, with the learned potential PET-MAD choosing the steps, 4 runs (80 to 81 atoms): 42 to 1,696 s each on 16 vCPUs (AMD EPYC).", "r²SCAN+rVV10 single point, with a search for lower electronic states, 7 runs (80 to 81 atoms): 64 to 469 s each on 16 vCPUs (AMD EPYC, Intel Xeon).", "search for the step's paths with the learned potential PET-MAD and D3(BJ), 2 runs (81 atoms): 299 to 966 s each on 16 vCPUs (AMD EPYC, Intel Xeon).", "starts for a second search with the learned potential PET-MAD and D3(BJ), 2 runs (81 atoms): 70 to 96 s each on 8 vCPUs (AMD EPYC, Intel Xeon).", "searches for saddles and their ends with a learned potential, and not DFT, 2 runs (81 atoms): 10 to 67 s each on one shared H100.", "r²SCAN+rVV10 relaxation of a molecule in the DFT code, with the learned potential PET-MAD choosing the steps (1 atoms): 19 s on 8 vCPUs (AMD EPYC).", "r²SCAN+rVV10 single point of a molecule in the DFT code, with a search for lower electronic states (1 atoms): 22 s on 8 vCPUs (AMD EPYC).", "r²SCAN+rVV10 search for saddles and their ends in the DFT code, with the learned potential PET-MAD choosing the steps, 2 runs (81 atoms): 2,501 to 15,611 s each on 16 vCPUs (AMD EPYC, Intel Xeon).", "search for the lowest product with the learned potential PET-MAD and D3(BJ) (81 atoms): 129 s on 16 vCPUs (Intel Xeon).", "rev-vdW-DF2 single point of a molecule in the DFT code, with a search for lower electronic states (1 atoms): 17 s on 8 vCPUs (AMD EPYC).", "RPBE single point of a molecule in the DFT code, with a search for lower electronic states (1 atoms): 8 s on 8 vCPUs (AMD EPYC).", "HSE06-D3(BJ) single point of a molecule in the DFT code, with a search for lower electronic states (1 atoms): 10 s on 8 vCPUs (AMD EPYC).", "rev-vdW-DF2 single point, with a search for lower electronic states (80 atoms): 61 s on 16 vCPUs (AMD EPYC).", "RPBE single point, with a search for lower electronic states (80 atoms): 67 s on 16 vCPUs (AMD EPYC).", "HSE06-D3(BJ) single point, with a search for lower electronic states (80 atoms): 24 s on one H200.", "rev-vdW-DF2 single points on 3 structures in the DFT code, with a search for lower electronic states (81 atoms): 832 s on 16 vCPUs (Intel Xeon).", "RPBE single points on 3 structures in the DFT code, with a search for lower electronic states (81 atoms): 405 s on 16 vCPUs (AMD EPYC).", "HSE06-D3(BJ) single points on 3 structures in the DFT code, with a search for lower electronic states (81 atoms): 57 s on one H100.", "r²SCAN+rVV10 force constants by finite differences in the DFT code, 4 runs (80 to 81 atoms): 616 to 2,263 s each on 16 vCPUs (AMD EPYC 9755, Intel Xeon 6975P-C, Intel Xeon Platinum 8488C).", "r²SCAN+rVV10 force constants by finite differences in the DFT code (1 atoms): 24 s on 8 vCPUs (AMD EPYC).", "search for open lines to the bond with the learned potential PET-MAD and D3(BJ) (81 atoms): 577 s on 16 vCPUs (AMD EPYC).", "r²SCAN+rVV10 search for a direct attack in the DFT code, with the learned potential PET-MAD choosing the steps, 5 runs (81 atoms): 1,998 to 11,630 s each on 16 vCPUs (AMD EPYC, Intel Xeon)."]}